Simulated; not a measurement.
{"formula": "TlAgSe2", "space_group": "P-31m", "property": "relaxed structure and ground state", "method": {"name": "PBEsol", "program": "VASP 6.6.1", "in_general": "The crystal is relaxed with density functional theory in VASP, a plane-wave PAW code, using PBEsol, a GGA functional, with spin. DFT starts from a learned potential's guess (PET-MAD or PET-OMat) where that lies near the starting structure, and from the starting structure too where the guess goes far. A few collinear magnetic orders are tried wherever a moment survives, and the relaxation keeps the starting symmetry unless such an order lowers it. All this is at 0 K, for perfectly ordered crystals, without zero-point energy, spin–orbit coupling, a Hubbard U or long-range dispersion forces. VASP gives the energies, forces and stresses, and our own optimiser moves the atoms and the cell, with the stress corrected for the finite cutoff."}, "caution": "Some of these results are doubtful; see the notes after them.", "structure": {"cell": {"a": 10.166, "c": 7.325}, "sites": [["Tl", "2e", 0, 0, 0.2473], ["Tl", "4h", "1/3", "2/3", 0.25], ["Ag", "6k", 0.2868, 0, 0.2501], ["Se", "6i", 0.2022, 0.7978, 0], ["Se", "6j", 0.2023, 0.7977, 0.5]], "relaxed_in": "PBEsol", "starting_structure": "a measured one from the Crystallography Open Database", "before_relaxation": {"space_group": "P-31m", "cell": {"a": 9.7, "c": 8.25}, "sites": [["Tl", "2e", 0, 0, 0.242], ["Tl", "4h", "1/3", "2/3", 0.242], ["Ag", "6k", 0.35, 0, 0.242], ["Se", "6i", 0.142, 0.858, 0], ["Se", "6j", 0.142, 0.858, 0.5]]}}, "values": {"volume_Å3_per_atom": 27.32, "density_g_per_cm3": 7.14, "formation_energy_eV_per_atom": 0.101, "band_gap_eV": 0.0, "magnetic_order": "none"}, "measured": ["The calculation began from the structure of COD 1509541 (Kristallografiya 10 199 1965)."], "notes_on_the_results": {"notes": ["Relaxed TlAgSe₂: space group P-31m, which is within 0.1 Å of space group P6_3/mcm, 24 atoms in the primitive cell, 27.32 Å³ per atom, 7.14 g/cm³", "Neighbours: Tl1 has 3 Ag at 2.92 Å and 2 Tl at 3.62 and 3.70 Å. Tl2 has 6 Se at 2.95 Å [TlSe₆ trigonal prism]. Ag has 4 Se at 2.56 Å and 1 Tl at 2.92 Å [AgSe₄, all to one side, with angles of 88, 91 and 172°]. Se1 has 2 Ag at 2.56 Å (132° apart) and 2 Tl at 2.95 Å. Se2 has 2 Ag at 2.56 Å (132° apart) and 2 Tl at 2.95 Å.", "DFT ends in this structure both from the starting structure and from a learned potential's guess.", "Formation energy: 0.101 eV per atom, from hcp Tl (space group P6_3/mmc), fcc Ag (space group Fm-3m) and trigonal Se (space group P3_121).", "Magnetism: no moments. No lower state came from starting with parallel spins.", "Band gap (PBEsol): none, so it is a metal. The density of states at the Fermi level, averaged over about 0.1 eV, is 0.61 per eV per atom."], "on_the_method": {"caveats": ["This structure dates from 1965 and is probably wrong: it has flat rings of six Se, and most of its Tl has no bond to Se."]}}, "run_times": {"this_calculation": ["The learned potential PET-MAD, first guess at the structure, which DFT may not use (24 atoms): 13 s on 4 vCPUs (AMD EPYC).", "VASP, PBEsol single point, 4 runs (24 atoms, light settings): from 92 s (80 k-points) to 3.6 min (80 k-points, spin-polarised) on 32 vCPUs, summing to 9.8 min.", "The learned potential PET-OMat, finite-difference Hessian to precondition DFT's relaxation, 6 runs (24 atoms): 8 to 11 s each on 4 vCPUs (AMD EPYC), summing to 59 s.", "VASP, PBEsol relaxation, 6 runs (24 atoms): from 3.8 min (12 k-points, 3 steps) to 22 min (12 k-points, 24 steps) on 32 vCPUs, summing to 77 min.", "VASP, PBEsol single point with band energies (24 atoms, 96 k-points, bands at 44 k-points): 18 min on 32 vCPUs (AMD EPYC).", "Together these used 56 vCPU-hours."]}}